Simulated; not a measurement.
{"series": "Ions by the loss of Cl from Mo(NtBu)ₙCl, in the gas", "what_changes": "the number of NtBu ligands, n", "about": "These values are gathered from the members' own records, and the series may have further members that aren't given here. A pair of members is compared in the methods that have both. The methods disagree on it if two put it in opposite orders, each by more than any stated margin, and it's otherwise too close to tell if one is within that margin. Signs are counted likewise. A percentage is null where the mean size is within the margin. Agreement between methods doesn't show that they're right.", "quantities": [{"quantity": "the threshold at 0 K of dissociative attachment, with the electron on what is lost, in eV", "methods_and_checks": ["A threshold is the least energy that an electron has to bring for the parts at rest, with no barrier or resonance calculated, and a negative one means that the step gives out energy. Single points in PySCF, in a triple-zeta basis with diffuse functions (quadruple zeta for CCSD(T)), on ωB97X-D3(BJ) structures, with a shared spin–orbit shift and, unless the value is vertical, zero-point energy. A member may never have been made. Each ion has the lowest form that any start reached. Other isomers weren't searched for, and may lie lower. Thresholds of attachment aren't checked against measurements."], "members": [{"member": "e⁻ + MoCl → Mo + Cl⁻", "ωB97M-V": 0.26, "PBE0-D3(BJ)": 0.23, "r²SCAN-D4": 0.2, "B2GP-PLYP-D3(BJ)": 0.33, "CCSD(T)": 0.2}, {"member": "e⁻ + Mo(NtBu)Cl → Mo(NtBu) + Cl⁻", "note": "The methods disagree on the spin of Mo(NtBu): the quintet is lower in PBE0-D3(BJ) and r²SCAN-D4, by up to 0.35 eV. The relaxed Mo(NtBu) is taken as the triplet in every method. In the reference determinant of CCSD(T), Mo(NtBu) is a mixture of spins (⟨S²⟩ is 2.23, against 2.00 for a pure triplet), which makes CCSD(T) and B2GP-PLYP-D3(BJ) less sure.", "ωB97M-V": 1.42, "PBE0-D3(BJ)": 1.75, "r²SCAN-D4": 1.89, "B2GP-PLYP-D3(BJ)": 1.55, "CCSD(T)": 1.43}, {"member": "e⁻ + Mo(NtBu)2Cl → Mo(NtBu)2 + Cl⁻", "note": "The methods disagree on the spin of Mo(NtBu)2: the singlet is lower in B2GP-PLYP-D3(BJ), by up to 0.08 eV. The relaxed Mo(NtBu)2 is taken as the triplet in every method. In the reference determinant of B2GP-PLYP-D3(BJ), Mo(NtBu)2Cl is a mixture of spins (⟨S²⟩ is 0.91, against 0.75 for a pure doublet), which makes B2GP-PLYP-D3(BJ) less sure.", "ωB97M-V": 1.18, "PBE0-D3(BJ)": 1.23, "r²SCAN-D4": 1.25, "B2GP-PLYP-D3(BJ)": 1.3}], "agreement": {"margin": 0.05, "all methods": {"on_each_member's_sign": {"agree": 3, "disagree": 0}, "on_each_pair's_order": {"agree": 3, "disagree": 0}}, "PBE0-D3(BJ) against ωB97M-V": {"on_each_member's_sign": {"agree": 3, "disagree": 0}, "on_each_pair's_order": {"agree": 3, "disagree": 0}, "mean_difference": 0.117, "mean_absolute_difference_as_percent_of_the_mean_size": 14.3, "mean_absolute_difference_in_changes_between_members_as_percent_of_their_mean_size": 31.0}, "r²SCAN-D4 against ωB97M-V": {"on_each_member's_sign": {"agree": 3, "disagree": 0}, "on_each_pair's_order": {"agree": 3, "disagree": 0}, "mean_difference": 0.16, "mean_absolute_difference_as_percent_of_the_mean_size": 21.0, "mean_absolute_difference_in_changes_between_members_as_percent_of_their_mean_size": 45.7}, "B2GP-PLYP-D3(BJ) against ωB97M-V": {"on_each_member's_sign": {"agree": 3, "disagree": 0}, "on_each_pair's_order": {"agree": 3, "disagree": 0}, "mean_difference": 0.107, "mean_absolute_difference_as_percent_of_the_mean_size": 11.2, "mean_absolute_difference_in_changes_between_members_as_percent_of_their_mean_size": 5.2}, "CCSD(T) against ωB97M-V": {"on_each_member's_sign": {"agree": 2, "disagree": 0}, "on_each_pair's_order": {"agree": 1, "disagree": 0}, "mean_difference": -0.025, "mean_absolute_difference_as_percent_of_the_mean_size": 4.2, "mean_absolute_difference_in_changes_between_members_as_percent_of_their_mean_size": 6.0}}}, {"quantity": "the threshold at 0 K of dissociative ionisation, in eV", "methods_and_checks": ["A threshold is the least energy that an electron has to bring for the parts at rest, with no barrier or resonance calculated, and a negative one means that the step gives out energy. Single points in PySCF, in a triple-zeta basis with diffuse functions (quadruple zeta for CCSD(T)), on ωB97X-D3(BJ) structures, with a shared spin–orbit shift and, unless the value is vertical, zero-point energy. A member may never have been made. Each ion has the lowest form that any start reached. Other isomers weren't searched for, and may lie lower. The check that follows covers only the members that are marked as within it. On 16 measured thresholds of dissociative ionisation (of halomethanes, three hydrides and three carbonyls), ωB97M-V is off by a mean of 0.25 eV (2.1%), which passes the limit of 3% that was set beforehand, as do its trends."], "members": [{"member": "e⁻ + MoCl → Mo⁺ + Cl + 2 e⁻", "ωB97M-V": 10.76, "PBE0-D3(BJ)": 10.94, "r²SCAN-D4": 11.25, "B2GP-PLYP-D3(BJ)": 10.81, "CCSD(T)": 10.81}, {"member": "e⁻ + Mo(NtBu)Cl → Mo(NtBu)⁺ + Cl + 2 e⁻", "note": "In the reference determinant of B2GP-PLYP-D3(BJ), Mo(NtBu)⁺ is a mixture of spins (⟨S²⟩ is 4.16, against 3.75 for a pure quartet), which makes B2GP-PLYP-D3(BJ) less sure.", "ωB97M-V": 10.99, "PBE0-D3(BJ)": 10.92, "r²SCAN-D4": 10.98, "B2GP-PLYP-D3(BJ)": 11.06, "CCSD(T)": 10.99}, {"member": "e⁻ + Mo(NtBu)2Cl → Mo(NtBu)2⁺ + Cl + 2 e⁻", "note": "In the reference determinant of B2GP-PLYP-D3(BJ), Mo(NtBu)2Cl is a mixture of spins (⟨S²⟩ is 0.91, against 0.75 for a pure doublet), which makes B2GP-PLYP-D3(BJ) less sure. In the reference determinant of B2GP-PLYP-D3(BJ), Mo(NtBu)2⁺ is a mixture of spins (⟨S²⟩ is 1.30, against 0.75 for a pure doublet), which makes B2GP-PLYP-D3(BJ) less sure.", "ωB97M-V": 11.01, "PBE0-D3(BJ)": 10.89, "r²SCAN-D4": 10.95, "B2GP-PLYP-D3(BJ)": 11.26}], "agreement": {"margin": 0.05, "all methods": {"on_each_member's_sign": {"agree": 3, "disagree": 0}, "on_each_pair's_order": {"agree": 0, "disagree": 2, "too_close_to_tell": 1}}, "PBE0-D3(BJ) against ωB97M-V": {"on_each_member's_sign": {"agree": 3, "disagree": 0}, "on_each_pair's_order": {"agree": 0, "disagree": 0, "too_close_to_tell": 3}, "mean_difference": -0.00333, "mean_absolute_difference_as_percent_of_the_mean_size": 1.1, "mean_absolute_difference_in_changes_between_members_as_percent_of_their_mean_size": 120.0}, "r²SCAN-D4 against ωB97M-V": {"on_each_member's_sign": {"agree": 3, "disagree": 0}, "on_each_pair's_order": {"agree": 0, "disagree": 2, "too_close_to_tell": 1}, "mean_difference": 0.14, "mean_absolute_difference_as_percent_of_the_mean_size": 1.7, "mean_absolute_difference_in_changes_between_members_as_percent_of_their_mean_size": 220.0}, "B2GP-PLYP-D3(BJ) against ωB97M-V": {"on_each_member's_sign": {"agree": 3, "disagree": 0}, "on_each_pair's_order": {"agree": 2, "disagree": 0, "too_close_to_tell": 1}, "mean_difference": 0.123, "mean_absolute_difference_as_percent_of_the_mean_size": 1.1, "mean_absolute_difference_in_changes_between_members_as_percent_of_their_mean_size": 80.0}, "CCSD(T) against ωB97M-V": {"on_each_member's_sign": {"agree": 2, "disagree": 0}, "on_each_pair's_order": {"agree": 1, "disagree": 0}, "mean_difference": 0.025, "mean_absolute_difference_as_percent_of_the_mean_size": 0.2, "mean_absolute_difference_in_changes_between_members_as_percent_of_their_mean_size": 21.7}}}, {"quantity": "the threshold at 0 K of dissociative attachment, with the electron on what remains, in eV", "methods_and_checks": ["A threshold is the least energy that an electron has to bring for the parts at rest, with no barrier or resonance calculated, and a negative one means that the step gives out energy. Single points in PySCF, in a triple-zeta basis with diffuse functions (quadruple zeta for CCSD(T)), on ωB97X-D3(BJ) structures, with a shared spin–orbit shift and, unless the value is vertical, zero-point energy. A member may never have been made. Each ion has the lowest form that any start reached. Other isomers weren't searched for, and may lie lower. Thresholds of attachment aren't checked against measurements."], "members": [{"member": "e⁻ + MoCl → Mo⁻ + Cl", "ωB97M-V": 3.23, "PBE0-D3(BJ)": 3.4, "r²SCAN-D4": 3.44, "B2GP-PLYP-D3(BJ)": 3.27, "CCSD(T)": 3.02}, {"member": "e⁻ + Mo(NtBu)Cl → Mo(NtBu)⁻ + Cl", "note": "In the reference determinant of B2GP-PLYP-D3(BJ), Mo(NtBu)⁻ is a mixture of spins (⟨S²⟩ is 4.26, against 3.75 for a pure quartet), which makes B2GP-PLYP-D3(BJ) less sure.", "ωB97M-V": 4.21, "PBE0-D3(BJ)": 4.41, "r²SCAN-D4": 4.44, "B2GP-PLYP-D3(BJ)": 4.43, "CCSD(T)": 4.18}, {"member": "e⁻ + Mo(NtBu)2Cl → Mo(NtBu)2⁻ + Cl", "note": "In the reference determinant of B2GP-PLYP-D3(BJ), Mo(NtBu)2Cl is a mixture of spins (⟨S²⟩ is 0.91, against 0.75 for a pure doublet), which makes B2GP-PLYP-D3(BJ) less sure.", "ωB97M-V": 3.36, "PBE0-D3(BJ)": 3.44, "r²SCAN-D4": 3.56, "B2GP-PLYP-D3(BJ)": 3.7}], "agreement": {"margin": 0.05, "all methods": {"on_each_member's_sign": {"agree": 3, "disagree": 0}, "on_each_pair's_order": {"agree": 2, "disagree": 0, "too_close_to_tell": 1}}, "PBE0-D3(BJ) against ωB97M-V": {"on_each_member's_sign": {"agree": 3, "disagree": 0}, "on_each_pair's_order": {"agree": 2, "disagree": 0, "too_close_to_tell": 1}, "mean_difference": 0.15, "mean_absolute_difference_as_percent_of_the_mean_size": 4.2, "mean_absolute_difference_in_changes_between_members_as_percent_of_their_mean_size": 12.2}, "r²SCAN-D4 against ωB97M-V": {"on_each_member's_sign": {"agree": 3, "disagree": 0}, "on_each_pair's_order": {"agree": 3, "disagree": 0}, "mean_difference": 0.213, "mean_absolute_difference_as_percent_of_the_mean_size": 5.9, "mean_absolute_difference_in_changes_between_members_as_percent_of_their_mean_size": 3.1}, "B2GP-PLYP-D3(BJ) against ωB97M-V": {"on_each_member's_sign": {"agree": 3, "disagree": 0}, "on_each_pair's_order": {"agree": 3, "disagree": 0}, "mean_difference": 0.2, "mean_absolute_difference_as_percent_of_the_mean_size": 5.6, "mean_absolute_difference_in_changes_between_members_as_percent_of_their_mean_size": 30.6}, "CCSD(T) against ωB97M-V": {"on_each_member's_sign": {"agree": 2, "disagree": 0}, "on_each_pair's_order": {"agree": 1, "disagree": 0}, "mean_difference": -0.12, "mean_absolute_difference_as_percent_of_the_mean_size": 3.2, "mean_absolute_difference_in_changes_between_members_as_percent_of_their_mean_size": 18.4}}}]}